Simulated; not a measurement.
{"formula": "CaMoB3", "space_group": "P2_1/m", "property": "orbital make-up of the electronic states", "method": {"name": "r²SCAN, with Löwdin's projections of the states", "program": "our DFT code", "known_error": "In our tests on 61 crystals, our DFT code and VASP agreed within 0.05 eV on a centre and 1 point on a share nine times in ten, but another choice of orbitals often changes a share by 10 to 60% of itself, and typically moves a centre by 0.1 eV, or by 0.3 for an early metal's d and 0.7 for a metal's p."}, "notes": ["Our DFT code projects the states on free atoms' orbitals, made orthogonal by Löwdin's method, and our own script averages over energy, so counts and shares are approximate.", "A shell's centre is the mean energy of the middle 80% of its filled states, over all its element's atoms, and its marks are the means around their 10% and 90% points. Its count includes its share of the bonds, so a formally empty shell has one too.", "Energies are from the Fermi level, and states are counted down to −17 eV. A shell may have gaps between its marks, so its centre is a mean and needn't be a level. Weight in a distant band can pull a mark far out, and the centre too.", "Densities of states are of both spins, and are converged to about 5%, except beside narrow peaks and in dips. Those at the Fermi level are averaged over about 0.1 eV, so beside a steep edge they take in its tail.", "The rest of the states lies in shells that aren't named, such as most elements' outer s, or in no orbital, as between the atoms. Most metals' empty p shells aren't projected on, so their neighbours' counts and shares take in part of that weight.", "The empty d shell of Ca is projected on for the shares, and not for the counts.", "The d shell of Ca is wide enough to take in part of the neighbours' states, so its weight at the Fermi level can be too high."], "structure": {"cell": {"a": 5.482, "b": 3.1, "c": 6.95, "beta": 102.84}, "sites": [["Ca", "2e", 0.1693, 0.25, 0.207], ["Mo", "2e", 0.315, 0.25, 0.7157], ["B", "2e", 0.566, 0.25, 0.033], ["B", "2e", 0.5885, 0.25, 0.5077], ["B", "2e", 0.9165, 0.25, 0.5085]], "relaxed_in": "r²SCAN", "starting_structure": "a calculated one, made by putting other elements into a structure from the Materials Project or the Crystallography Open Database and relaxing it with the learned potential PET-OMat"}, "values": {"filled_shells": {"Mo 4d": {"electrons_per_atom": 5.2, "centre_eV": -3.11, "lower_mark_eV": -7.4, "upper_mark_eV": -0.7}, "B 2p": {"electrons_per_atom": 2.6, "centre_eV": -4.31, "lower_mark_eV": -8.8, "upper_mark_eV": -1.5}}, "states_at_the_fermi_level_per_eV_per_atom": 0.24, "mean_states_per_eV_per_atom_in_ranges_from_the_fermi_level": {"−1.5 to 0 eV": 0.33, "−0.3 to 0 eV": 0.29, "0 to 0.3 eV": 0.33, "0 to 1.5 eV": 0.29}, "shares_at_the_fermi_level_percent": {"Mo 4d": 53, "B 2p": 21, "Ca 3d": 19, "the rest": 8}, "states_at_the_fermi_level_per_eV_per_atom_of_its_element": {"Ca 3d": 0.23, "Mo 4d": 0.64, "B 2p": 0.083}}, "ground_state": {"method": "r²SCAN", "program": "our DFT code", "energy_above_hull_meV_per_atom": 4, "magnetic_order": "none"}, "notes_on_the_results": {"notes": ["Within 1.5 eV of the Fermi level the density of states, per eV and atom and averaged over about 0.1 eV, is highest (0.49) at −1.30 eV. It stays above half of that from −2.08 to −0.08 eV, which reaches beyond those 1.5 eV. Within 1.5 eV of the Fermi level it is lowest (0.18) at +0.70 eV."]}, "run_times": {"this_property": ["Our DFT code, r²SCAN single point with density of states, 2 runs (10 atoms, 462 k-points, 2,520-point k-mesh for the density of states): 21 to 25 s each on 16 vCPUs (AMD EPYC).", "Of these, the runs added for the analysis of the shells (methods run: r²SCAN) used 6.7 vCPU-minutes.", "Of these, the runs added for the analysis of the Fermi level (methods run: r²SCAN) used 5.6 vCPU-minutes.", "A calculation may also rest on runs that weren't added for it."]}}